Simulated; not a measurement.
{"title": "Selective deposition: the packing of a layer of hexyne [3-hexyne] on Si(100)-(2×1), with one H on each dimer atom", "series": [{"series": "Selective deposition: a layer of hexyne [3-hexyne] on each surface", "what_changes": "the surface"}, {"series": "Selective deposition: a layer of each inhibitor on Si(100)-(2×1), with one H on each dimer atom", "what_changes": "the inhibitor"}], "layer": "a layer of C₆H₁₁ from hexyne, held by C–Si bonds, in place of some of the face's H", "equation": "hexyne + H* → C₆H₁₁*", "notation": "A star marks what is bound to the surface.", "method": {"slab": "The slab was cut from the bulk crystal, with 7 atomic layers and an H-capped back. The lowest 2 layers and their H are held. For this record DFT relaxed all but the 32 held atoms of the slab's 80 (Si₅₆H₂₄), in a periodic cell of 10.87 by 10.87 Å at 90° (1.18 nm²) that is 30 Å high.", "dft": "Plane-wave PAW DFT, with a cutoff of 510 eV (around which the plane waves fade out), a 2×2 mesh of k-points shifted from Γ by 0.5 and 0.5 of a step, Gaussian smearing of 0.01 eV and a dipole correction. Each gas is one molecule in a box, at the same cutoff. Structures were converged on r²SCAN+rVV10's own forces, nearly always to 0.04 eV/Å, and to 0.1 unless a doubt says otherwise, by our optimiser, in which a learned potential only chooses the next point. Each energy is then a single point with a search for lower electronic states, magnetic ones included. The values in HSE06-D3(BJ), optB88-vdW, rev-vdW-DF2 and ωB97M-V are such single points on r²SCAN+rVV10's structures, and not those methods' own minima or saddles.", "form": "Its form is the product of a first reaction on the clean face: addition of the face's Si–H across its C≡C bond.", "search": "Molecules were added one at a time, from 405 starts in all, which the potential PET-MAD (PET-MAD-S 1.6, learned from r²SCAN without spin), with D3(BJ) added, relaxed and ranked. In that search each took the lowest site that was left, and the earlier ones kept theirs, though DFT may have preferred other sites at each coverage. The best were also annealed from 450 K with a second learned potential. At each listed coverage DFT took a few steps from the best few of each search, and relaxed the lowest. A lower packing may exist."}, "known_errors": ["This method's transition states missed our check against measurements: r²SCAN+rVV10 put 18 of 19, mostly of small molecules on silicon and metals, lower against the gas than experiments do, and was off by 0.38 eV on average (76% of their mean size, or 3.7 decades in a rate at 250 °C), and rev-vdW-DF2 by 0.30 eV (59%). A second check judged r²SCAN+rVV10's mean errors by pass marks that we fixed beforehand. Its measurements are mostly of small molecules, and its desorptions mostly of weakly bound ones, near 200 K. The 55 free-energy barriers to desorption from metals were 22% off, mostly too high, which passes, but is no better than guessing one value for all (rev-vdW-DF2 was 30% off, mostly too low, and misses). Without Au and Ag r²SCAN+rVV10's error is 32%, which would miss. The 31 on bare oxides and graphite were 18% off, which passes (rev-vdW-DF2 was 29% off, and misses). The 20 prefactors of desorption were 1.5 decades off, mostly too high, which only just passes, but is no better than guessing one value for all. The 16 free-energy barriers to a first reaction on metals were 26% off, mostly too low, which misses (rev-vdW-DF2 was 26% off, mostly too low, and misses). The 14 free-energy barriers to a layer's decomposition on metals were 51% off, mostly too high, which misses, and is no better than guessing one value for all (rev-vdW-DF2 was 50% off, and misses). The worst was four times too high, in a perfect layer that left its fragments no free site, and 3 more layers gave no value. The 10 chances that a precursor reacts at a collision were 4.2 decades off, too high in 8, which misses, and is no better than guessing one value for all (rev-vdW-DF2 was 4.0 decades off, too high in 8, and misses). About half of those references are our estimates from the dose that saturates a face, whereas the calculation is for its best site. The 12 chances that H₂ or CH₄ reacts at a collision with a metal were 1.6 decades off, too high in 12, which passes (rev-vdW-DF2 was 1.0 decades off, too high in 10, and passes). The 43 full layers' densities were 27% off, which misses. On metals the outcome was right for 42 of 43 molecules that react on heating, and 18 of 27 that leave whole, which misses. Another 5 of its slowest cases hadn't ended. No rate was checked for a precursor of Mo, Ru or Hf, on a native oxide, or for any precursor on a layer.", "Of 30 random early layers that were searched again, twice as hard and from another seed, 28 (nine on conductors) were compared in r²SCAN+rVV10, as the other two had since been given another form. The full layer's count changed in 10 (36%), by one molecule in seven and by two in three, so its density is rough. At the same coverage the mean energy of adding moved by 0.05 eV on average (4% of its mean size), either way. The first molecule's moved by over 0.1 eV in five, and by 0.69 eV (32%) at most.", "This is the flat monohydride, whereas a wafer that was last cleaned in HF is rougher and richer in H.", "Every molecule takes one form, that of the first on the clean face, and counts only if it lies about as close to the face as that. Later reactions, such as further bonds to the face or cross-links, are left out, as are the barriers to adding each molecule. The cell holds a whole number of molecules, so the density comes in steps of 0.85 per nm². A real layer has disorder and gaps that so small a cell can't show.", "Energies are electronic ones, extrapolated to no smearing, with no zero-point, thermal or entropy terms and no spin–orbit coupling. They hold for this slab and coverage, and the slab's size wasn't varied for this case.", "These are calculated steps on ideal slabs, and no forecast of whether or where a film grows, even where the methods agree. A rule that we built on such steps called 22 of 50 published cases of selective deposition rightly (44%), where always saying “no selectivity” gets 25.", "Our H-terminated Si(100) is taken to keep all its H, but a dimer's loss of H₂ costs only 2.2 eV on average in r²SCAN+rVV10. So a hot face has some bare dimers, whose reactions are left out, and can outweigh those that are given."], "coverages": {"about": "An energy of adding is the equation's, for each molecule that was added since the row before, and is negative where that is favourable. Heights are those of each molecule's top atom above the clean face's four highest heavy atoms. The hidden share and the widest opening (a circle's diameter) are of the molecules' van der Waals spheres, seen from straight above. The spacing is the mean distance to the nearest molecule's foot. Charges are Bader's, for each molecule's largest fragment. All but the energies are r²SCAN+rVV10's.", "in_order": [{"molecules": 0, "per_nm2": 0.0, "dipole_e_Å": 0.04, "levels_from_the_vacuum_eV": {"highest_filled": -5.24, "lowest_empty": -3.56}}, {"molecules": 1, "per_nm2": 0.8, "energy_of_adding_eV": {"r²SCAN+rVV10": -2.11, "rev-vdW-DF2": -2.04, "optB88-vdW": -2.13, "HSE06-D3(BJ)": -2.25, "ωB97M-V": -2.11}, "bonds_to_the_face": {"C–Si": {"for_each_molecule": 1.0, "mean_Å": 1.87}}, "heights_Å": [4.7], "spacing_Å": 10.9, "hidden_share": 0.28, "widest_opening_Å": 7.8, "charge_e": -0.7, "dipole_e_Å": 0.28, "levels_from_the_vacuum_eV": {"highest_filled": -4.87, "lowest_empty": -3.19}}, {"molecules": 2, "per_nm2": 1.7, "bonds_to_the_face": {"C–Si": {"for_each_molecule": 1.0, "mean_Å": 1.87}}, "heights_Å": [4.8, 4.8], "spacing_Å": 5.4, "hidden_share": 0.57, "widest_opening_Å": 4.0, "charge_e": -0.7, "dipole_e_Å": 0.44, "levels_from_the_vacuum_eV": {"highest_filled": -4.62, "lowest_empty": -2.96}}, {"molecules": 3, "per_nm2": 2.5, "bonds_to_the_face": {"C–Si": {"for_each_molecule": 1.0, "mean_Å": 1.88}}, "heights_Å": [4.5, 4.7, 5.1], "spacing_Å": 5.1, "hidden_share": 0.84, "widest_opening_Å": 1.9, "charge_e": -0.71, "dipole_e_Å": 0.57, "levels_from_the_vacuum_eV": {"highest_filled": -4.42, "lowest_empty": -2.76}}, {"molecules": 4, "per_nm2": 3.4, "is": "the full layer", "bonds_to_the_face": {"C–Si": {"for_each_molecule": 1.0, "mean_Å": 1.88}}, "heights_Å": [5.4, 5.6, 6.2, 6.3], "spacing_Å": 5.1, "hidden_share": 0.96, "widest_opening_Å": 1.1, "charge_e": -0.72, "dipole_e_Å": 0.66, "levels_from_the_vacuum_eV": {"highest_filled": -4.28, "lowest_empty": -2.64}}, {"molecules": 5, "per_nm2": 4.2, "is": "one more than the full layer", "bonds_to_the_face": {"C–Si": {"for_each_molecule": 1.0, "mean_Å": 1.89}}, "heights_Å": [5.8, 6.0, 6.3, 6.4, 6.4], "spacing_Å": 4.1, "hidden_share": 0.98, "widest_opening_Å": 1.1, "charge_e": -0.72, "dipole_e_Å": 0.71, "levels_from_the_vacuum_eV": {"highest_filled": -4.18, "lowest_empty": -2.58}}]}, "full_layer": {"criterion": "By our own criterion the layer is full once further molecules would each gain over 0.5 eV less than the first, on average. That is the least limit that we use.", "molecules": 4, "per_nm2": 3.4, "count_by_each_method_among_the_listed_coverages": {"r²SCAN+rVV10": 4, "rev-vdW-DF2": 4, "optB88-vdW": 4, "HSE06-D3(BJ)": 4, "ωB97M-V": 4}}, "values": [{"quantity": "the energy of adding the first molecule", "eV": {"r²SCAN+rVV10": -2.11, "rev-vdW-DF2": -2.04, "optB88-vdW": -2.13, "HSE06-D3(BJ)": -2.25, "ωB97M-V": -2.11}, "agreement": "The slab's 5 methods with dispersion agree on the sign, and span 0.21 eV, or 10% of r²SCAN+rVV10's value."}, {"quantity": "the mean energy of adding a molecule, up to the full layer", "eV": {"r²SCAN+rVV10": -2.11, "rev-vdW-DF2": -2.0, "optB88-vdW": -2.15, "HSE06-D3(BJ)": -2.22, "ωB97M-V": -2.15}, "agreement": "The slab's 5 methods with dispersion agree on the sign, and span 0.22 eV, or 10% of r²SCAN+rVV10's value."}], "structure": {"about": "The full layer as r²SCAN+rVV10 relaxed it, in Å, without the hydrogens on carbon. The vacuum lies along +z.", "cell_in_the_plane": [[10.87, 0.0], [0.0, 10.87]], "molecules": ["C 2.35 -1.98 19.49; C 3.37 -1.83 18.36; C 2.85 -1.27 17.07; C 2.55 0.01 16.80; C 2.57 1.09 17.86; C 1.21 1.28 18.53", "C 9.41 9.87 20.22; C 8.91 10.90 19.21; C 9.12 10.46 17.79; C 8.40 10.88 16.73; C 7.27 11.85 16.89; C 5.97 11.14 17.23", "C 7.12 3.71 19.56; C 8.36 4.17 18.79; C 8.07 4.50 17.36; C 7.98 5.73 16.82; C 8.13 7.01 17.62; C 6.99 7.26 18.62", "C 3.49 4.22 20.06; C 3.64 5.47 19.20; C 3.79 5.15 17.75; C 2.89 5.38 16.77; C 1.56 6.04 17.03; C 0.62 5.19 17.88"], "atoms_of_the_face_that_they_are_bonded_to": "Si 3.26 4.92 14.99; Si 2.15 0.50 15.03; Si 7.61 5.97 15.00; Si 8.73 10.33 14.97"}, "notes_on_the_results": {"doubts": ["By r²SCAN+rVV10 this form wouldn't be taken up in 100 s at 100 Pa and then stay for a second, between 100 and 300 °C, so the layer may not form."]}, "run_times": ["search for a layer's packing with the learned potential PET-MAD and D3(BJ), 5 runs (97 to 165 atoms): 261 to 606 s each on 32 vCPUs (AMD EPYC).", "r²SCAN+rVV10 relaxation, with the learned potential PET-MAD choosing the steps, 3 runs (80 to 128 atoms): 22 to 75 s each on 16 vCPUs (AMD EPYC).", "r²SCAN+rVV10 single point, with a search for lower electronic states, 8 runs (80 to 160 atoms): 51 to 399 s each on 16 vCPUs (AMD EPYC, Intel Xeon).", "anneals by molecular dynamics, and relaxations with a learned potential, and not DFT, 5 runs (96 to 160 atoms): 107 to 250 s each on one shared H100.", "r²SCAN+rVV10 start of a relaxation, with the learned potential PET-MAD choosing the steps, 25 runs (96 to 160 atoms): 32 to 145 s each on 16 vCPUs (AMD EPYC, Intel Xeon).", "r²SCAN+rVV10 relaxation of a molecule in the DFT code, with the learned potential PET-MAD choosing the steps (16 atoms): 45 s on 8 vCPUs (AMD EPYC).", "r²SCAN+rVV10 single point of a molecule in the DFT code, with a search for lower electronic states (16 atoms): 49 s on 8 vCPUs (AMD EPYC).", "search for a layer's weakest molecule with the learned potential PET-MAD and D3(BJ) (148 atoms): 95 s on 16 vCPUs (AMD EPYC).", "rev-vdW-DF2 single point, with a search for lower electronic states, 7 runs (80 to 160 atoms): 41 to 181 s each on 16 vCPUs (AMD EPYC, Intel Xeon).", "optB88-vdW single point, with a search for lower electronic states, 7 runs (80 to 160 atoms): 52 to 170 s each on 16 vCPUs (AMD EPYC, Intel Xeon).", "HSE06-D3(BJ) single point, with a search for lower electronic states (80 atoms): 14 s on one H100.", "ωB97M-V single point, with a search for lower electronic states, 7 runs (80 to 160 atoms): 1,127 to 3,338 s each on 16 vCPUs (AMD EPYC, Intel Xeon).", "HSE06-D3(BJ) single point, with a search for lower electronic states, 6 runs (96 to 160 atoms): 362 to 946 s each on 16 vCPUs (AMD EPYC, Intel Xeon).", "rev-vdW-DF2 single point of a molecule in the DFT code, with a search for lower electronic states (16 atoms): 28 s on 8 vCPUs (AMD EPYC).", "optB88-vdW single point of a molecule in the DFT code, with a search for lower electronic states (16 atoms): 27 s on 8 vCPUs (AMD EPYC).", "HSE06-D3(BJ) single point of a molecule in the DFT code, with a search for lower electronic states (16 atoms): 192 s on 8 vCPUs (Intel Xeon).", "ωB97M-V single point of a molecule in the DFT code, with a search for lower electronic states (16 atoms): 387 s on 8 vCPUs (Intel Xeon)."]}